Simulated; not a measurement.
{"formula": "Cs4KMn3Br12", "space_group": "Im-3m", "property": "plasma frequency and Fermi velocity", "method": {"name": "r²SCAN+U+rVV10 (U = 1.7 eV on Mn)", "program": "The DFT code and BoltzTraP2 26.3.1", "known_error": "In our tests on 28 metals, its plasma frequencies missed the measured ones by 13% in the median and were mostly too high, most of all in the magnets Fe and FeSn, at 1.7 and 2.6 times the measured."}, "notes": ["BoltzTraP2 interpolated the bands from 47 irreducible k-points. The sums over the Fermi surface are at 300 K, without spin–orbit coupling. The plasma frequency is Drude's, unscreened. All electrons are taken to have one mean free path λ, which isn't calculated. Correlations that make electrons heavier are left out.", "These figures depend on the U, and this method can leave a real Mott insulator metallic.", "These are the figures of the magnetic order that is given, and can change much with that order.", "The remaining notes are on the crystal's structure and ground state.", "r²SCAN+U+rVV10 can choose the wrong magnetic order, or give one to a crystal that really has none."], "caution": "The crystal's structure or ground state is in some doubt; see the notes after the results.", "values": {"plasma_frequency_eV": 0.96, "rms_fermi_velocity_1e5_m_per_s": 1.85, "resistivity_times_mean_free_path_1e-16_ohm_m2": 106, "spin_polarisation_of_current_percent": 100}, "structure": {"cell": {"a": 10.975}, "sites": [["Cs", "8c", 0.25, 0.25, 0.25], ["K", "2a", 0, 0, 0], ["Mn", "6b", 0, 0.5, 0.5], ["Br", "12d", 0.25, 0, 0.5], ["Br", "12e", 0.2726, 0, 0]], "relaxed_in": "r²SCAN+U+rVV10 (U = 1.7 eV on Mn)", "starting_structure": "a calculated one from the Alexandria database"}, "ground_state": {"method": "r²SCAN+U+rVV10", "program": "dft", "energy_above_hull_meV_per_atom": 36, "magnetic_order": "ferromagnetic"}, "notes_on_the_results": {"notes": ["The mean plasma frequency is 0.96 eV for the majority spin and 0.00 eV for the minority spin, which add in squares. In these sums the two spins have 0.34 and 0.00 states per eV and atom. With one relaxation time, the current's spin polarisation is 100%, in favour of the majority spin.", "The remaining notes are on the crystal's structure and ground state.", "The ground state's Fermi level lies about 0.1 eV below a gap of about 3.2 eV, with 1 hole between them for every 20 atoms. A functional without exact exchange, or a high symmetry, can spread out a carrier that the real crystal traps.", "The crystal comes out as a metal with its U, which suits insulators: a U favours moments, and an order of charges or orbitals that would open a gap can be missed."]}, "run_times": {"this_property": ["r²SCAN+U+rVV10 single point with band energies, 5 runs (20 atoms, 256 k-points, spin-polarised): from 22 s (bands at 10 k-points) to 7.5 min (bands at 320 k-points) on 16 vCPUs (Intel Xeon), summing to 12 min.", "BoltzTraP2, band interpolation and Boltzmann transport, 3 runs (20 atoms, 3 bands): from 1 s (10 irreducible k-points) to 2 s (47 irreducible k-points) on 4 vCPUs (AMD EPYC), summing to 4 s.", "Together these used 3.3 vCPU-hours."]}}